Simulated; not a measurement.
{"formula": "Mn4CoIrSi2", "space_group": "P-4m2", "property": "orbital make-up of the electronic states", "method": {"name": "r²SCAN, with Löwdin's projections of the states", "program": "our DFT code", "known_error": "In our tests on 61 crystals, our DFT code and VASP agreed within 0.05 eV on a centre and 1 point on a share nine times in ten, but another choice of orbitals often changes a share by 10 to 60% of itself, and typically moves a centre by 0.1 eV, or by 0.3 for an early metal's d and 0.7 for a metal's p."}, "notes": ["Our DFT code projects the states on free atoms' orbitals, made orthogonal by Löwdin's method, and our own script averages over energy, so counts and shares are approximate.", "A shell's centre is the mean energy of the middle 80% of its filled states, over all its element's atoms, and its marks are the means around their 10% and 90% points. Its count includes its share of the bonds, so a formally empty shell has one too.", "Energies are from the Fermi level, and states are counted down to −12 eV, or −17 for Si 3p. A shell may have gaps between its marks, so its centre is a mean and needn't be a level. Weight in a distant band can pull a mark far out, and the centre too.", "Densities of states are of both spins, and are converged to about 5%, except beside narrow peaks and in dips. Those at the Fermi level are averaged over about 0.1 eV, so beside a steep edge they take in its tail.", "The rest of the states lies in shells that aren't named, such as most elements' outer s, or in no orbital, as between the atoms. Most metals' empty p shells aren't projected on, so their neighbours' counts and shares take in part of that weight.", "These states are calculated without spin–orbit coupling, which would split Ir 5d.", "The remaining notes are on the crystal's structure and ground state.", "r²SCAN puts the magnetic metals Cr, Fe and Co too low in energy beside many of their compounds, so one that has been made can seem unstable, most of all where that element is among its competing phases.", "r²SCAN can give a metal moments that are too large, or that the real one lacks, and can choose the wrong order.", "r²SCAN's large moments on Mn made several metals' volumes over 5% too large in our tests."], "values": {"filled_shells": {"Mn 3d": {"electrons_per_atom": 5.8, "centre_eV": -2.75, "lower_mark_eV": -5.2, "upper_mark_eV": -0.8}, "Co 3d": {"electrons_per_atom": 7.9, "centre_eV": -2.69, "lower_mark_eV": -4.8, "upper_mark_eV": -1.2}, "Ir 5d": {"electrons_per_atom": 8.1, "centre_eV": -3.97, "lower_mark_eV": -6.3, "upper_mark_eV": -1.5}, "Si 3p": {"electrons_per_atom": 3.2, "centre_eV": -4.96, "lower_mark_eV": -7.2, "upper_mark_eV": -1.8}}, "states_at_the_fermi_level_per_eV_per_atom": 0.56, "mean_states_per_eV_per_atom_in_ranges_from_the_fermi_level": {"−1.5 to 0 eV": 0.7, "−0.3 to 0 eV": 0.51, "0 to 0.3 eV": 0.61, "0 to 1.5 eV": 0.7}, "shares_at_the_fermi_level_percent": {"Mn 3d": 66, "Co 3d": 10, "Si 3p": 9, "Ir 5d": 8, "the rest": 7}, "states_at_the_fermi_level_per_eV_per_atom_of_its_element": {"Mn 3d": 0.74, "Co 3d": 0.45, "Ir 5d": 0.33, "Si 3p": 0.2}}, "structure": {"cell": {"a": 4.072, "c": 5.788}, "sites": [["Mn", "1a", 0, 0, 0], ["Mn", "1c", 0.5, 0.5, 0.5], ["Mn", "2g", 0, 0.5, 0.2311], ["Co", "1b", 0.5, 0.5, 0], ["Ir", "1d", 0, 0, 0.5], ["Si", "2g", 0, 0.5, 0.7719]], "relaxed_in": "r²SCAN", "starting_structure": "a calculated one from the Open Quantum Materials Database"}, "ground_state": {"method": "r²SCAN", "program": "our DFT code", "energy_above_hull_meV_per_atom": 122, "magnetic_order": "ferrimagnetic"}, "notes_on_the_results": {"notes": ["Within 1.5 eV of the Fermi level the density of states, per eV and atom and averaged over about 0.1 eV, is highest (1.28) at −1.35 eV. It stays above half of that from −2.88 to −0.88 eV, which reaches beyond those 1.5 eV. Within 1.5 eV of the Fermi level it is lowest (0.39) at −0.70 eV."]}, "run_times": {"this_property": ["Our DFT code, r²SCAN single point with density of states (8 atoms, 486 k-points, 3,072-point k-mesh for the density of states, spin-polarised): 63 s on 16 vCPUs (AMD EPYC)."]}}